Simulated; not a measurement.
{"formula": "KMnHP3O10", "space_group": "C2/c", "property": "magnetic ground state among collinear orders", "method": {"name": "r²SCAN+U (U = 1.7 eV on Mn)", "program": "dft", "known_error": "On oxides and halides with a U in our tests, it told rightly whether a magnet has a net moment or is an antiferromagnet in 158 of 184, missed measured ordered moments by 0.3 μB on average, and gave an order to 10 of 11 that really have none. Its competing phases and elements may have used one too. Put on one zero, their energies agreed within 0.13 meV per atom in nine of ten, but about one magnetic run in fifty ended in another state."}, "notes": ["The moments are spins alone, and a site's is that within a sphere whose radius is about 0.4 of its atom's shortest bond.", "A label such as O1 counts that element's sites, in the structure's order.", "In our tests on oxides, the gap in r²SCAN with a U missed measured ones by 0.5 eV on average, and was about as often too wide as too narrow."], "caution": "Some of these results are doubtful; see the notes after them.", "values": {"magnetic_order": "antiferromagnetic", "kind_of_order_is_decided_in_this_method": true, "net_moment_μB_per_formula_unit": 0.0, "site_moments_μB": {"Mn": [3.37, -3.37], "O1": [0.03, -0.03]}, "list_of_orders": [{"order": "the ground state's order (spins opposed in none of the Mn–Mn pairs at 6.17 Å, all at 6.30 Å and all at 7.34 Å)", "energy_meV_per_magnetic_atom": -0.9}, {"order": "parallel spins", "energy_meV_per_magnetic_atom": 0}, {"order": "spins opposed in half of the Mn–Mn pairs at 6.17 Å, half at 6.30 Å and all at 7.34 Å", "energy_meV_per_magnetic_atom": 2.7}, {"order": "spins opposed in half of the Mn–Mn pairs at 6.17 Å, half at 6.30 Å and none at 7.34 Å", "energy_meV_per_magnetic_atom": 2.8}, {"order": "spins opposed in all of the Mn–Mn pairs at 6.17 Å, all at 6.30 Å and none at 7.34 Å", "energy_meV_per_magnetic_atom": 5.5}]}, "structure": {"cell": {"a": 12.197, "b": 8.177, "c": 9.253, "beta": 109.55}, "sites": [["K", "4e", 0, 0.0503, 0.25], ["Mn", "4c", 0.25, 0.25, 0], ["H", "4d", 0.25, 0.25, 0.5], ["P", "4e", 0, 0.6289, 0.25], ["P", "8f", 0.2078, 0.431, 0.294], ["O", "8f", 0.0654, 0.278, 0.8911], ["O", "8f", 0.0842, 0.4908, 0.6999], ["O", "8f", 0.18, 0.2859, 0.3788], ["O", "8f", 0.2161, 0.0599, 0.1], ["O", "8f", 0.2367, 0.1127, 0.8242]], "relaxed_in": "r²SCAN+U (U = 1.7 eV on Mn)", "starting_structure": "a calculated one from the Materials Project"}, "ground_state": {"method": "r²SCAN+U", "program": "dft", "energy_above_hull_meV_per_atom": 0}, "notes_on_the_results": {"notes": ["By their coarse meshes of k-points, the list's energies can be several meV off.", "Spins are parallel out to 6.17 Å, and opposed in all of the Mn–Mn pairs at 6.30 Å and in all at 7.34 Å. The spins form alternating (100) layers, 5.7 Å apart. With its spins parallel, the net moment is 4.00 μB per formula unit, which counts the spin outside the spheres too.", "This is the lowest state found from seven collinear starts. The list's distances and energies, per Mn, are from rougher runs with fewer k-points, on the structure relaxed from parallel spins. With the full k-points, and relaxed only where that promised a gain, this state lies 0.9 meV per Mn below parallel spins. Relaxing this order promised next to no gain, so its structure is the one to which the parallel start relaxed. The list leaves out further states, from +4.3 up.", "The electrons with a U may settle in several states, and this is the lowest that a search found in this cell."]}}